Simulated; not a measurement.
{"formula": "Ca4MgS5", "space_group": "Immm", "property": "band gap", "method": {"name": "HSE06, without phonons or spin–orbit coupling, but for the values that name the coupling", "program": "dft", "known_error": "In our tests on 150 semiconductors to which it gave 1 to 4 eV, HSE06 missed the measured gap by 0.3 eV on average, and was up to about 1 eV too narrow in ionic ones."}, "notes": ["HSE06's band edges were sought on its k-mesh, at points where the ground state's bands lie at or near their edges, and where its own levels pointed to a narrower gap. So a place that symmetry doesn't fix is usually taken from those bands, and is only rough.", "Coordinates of k are in the reciprocal axes of the conventional cell."], "values": {"band_gap_eV": 3.53, "gap_type": "indirect", "valence_top_at": "Γ", "conduction_bottom_at": "zone-boundary point k = (0.5, 0, 0.5)", "least_direct_gap_eV": 3.78, "least_direct_gap_at": "near k = (0, 0, 0.83)", "band_gap_with_spin_orbit_eV": 3.51}, "structure": {"cell": {"a": 3.95, "b": 5.636, "c": 19.79}, "sites": [["Ca", "4i", 0, 0, 0.1969], ["Ca", "4i", 0, 0, 0.4019], ["Mg", "2a", 0, 0, 0], ["S", "2d", 0.5, 0, 0.5], ["S", "4j", 0.5, 0, 0.0919], ["S", "4j", 0.5, 0, 0.2992]], "relaxed_in": "r²SCAN", "starting_structure": "a calculated one from the Alexandria database"}, "ground_state": {"method": "r²SCAN", "program": "dft", "energy_above_hull_meV_per_atom": 28, "band_gap_eV": 2.92, "magnetic_order": "none"}, "notes_on_the_results": {"notes": ["The gap with spin–orbit coupling is HSE06's, less the 0.02 eV that the coupling takes from the gap in r²SCAN on this structure."]}, "run_times": {"this_property": ["HSE06 single point with band energies (10 atoms, 48 k-points, bands at 2 k-points): 25 s on 16 vCPUs (AMD EPYC).", "r²SCAN+SOC single point with band energies (10 atoms, 40 k-points, with a search for the band edges over many further k-points): 13 s on 16 vCPUs (AMD EPYC).", "Together these used 10 vCPU-minutes.", "Of these, the runs added for a study of the band edges with spin–orbit coupling (methods run: r²SCAN+SOC) used 3.5 vCPU-minutes.", "A calculation may also rest on runs that weren't added for it."]}}